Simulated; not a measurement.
{"formula": "ZrO2", "space_group": "P2_1/c", "property": "point defect", "of": {"defect": "Na on Zr's site"}, "method": {"name": "r²SCAN supercell at one k-point, searched from several starting structures in PBEsol, corrected for its size, and set against HSE06's band edges, with the energies of the states that are stable or nearly so from a larger supercell of 144 atoms", "program": "VASP 6.6.1, with our DFT code for the band edges and the permittivity, and pydefect 0.10.1 for the correction", "known_error": "This sort of defect wasn't checked systematically, but donors' levels deeper than 0.1 eV were 0.4 eV from measured ones on average, and anion vacancies' 0.6 eV; formation energies were 0.5 eV off for Schottky and Frenkel pairs, nearly all in halides, and a like calculation of neutral oxygen vacancies was 0.8 eV off; those tests had no larger supercell."}, "notes": ["Charges from +1 to −3 were calculated, in a supercell of 72 atoms whose images lie 9.6 Å apart. There, at one mean-value k-point, away from Γ, VASP relaxed 57 defect structures with PBEsol, and then, with r²SCAN, the best at each charge that the defect held. A relaxation stops, often at its first step in the second functional, once it is predicted to gain under 4 meV more in the first or 8 meV in the second, and that gain is counted. One that runs out of steps may have up to 50 meV left. The size correction (after Kumagai and Oba) uses a static permittivity of 17 to 23 by axis.", "The remaining notes are on the crystal's structure and ground state.", "The gap in r²SCAN is typically 20 to 30% too narrow, by our tests."], "caution": "Some of these results are doubtful; see the notes after them.", "values": {"host_band_gap_eV": 5.21, "stable_charges": null, "transition_levels": [{"charges": "0/-1", "above_valence_band_eV": null, "below_conduction_band_eV": null}, {"charges": "-1/-3", "above_valence_band_eV": 1.5, "below_conduction_band_eV": 3.71}], "formation_energy_with_fermi_level_at_valence_band_top_eV": {"0": null, "-1": 5.92, "-3": 8.93}, "formation_energy_with_fermi_level_in_mid_gap_eV": 1.11, "growth_for_these_energies": {"favours_the_defect": "most", "chemical_potentials_from_elements_at_0_K_eV": {"Na": -2.26, "Zr": -9.03}, "in_equilibrium_with": ["O₂ gas at 1000 K and 1 bar", "solid Na₂ZrO₃ from the Materials Project"]}}, "structure": {"cell": {"a": 5.154, "b": 5.225, "c": 5.332, "beta": 99.41}, "sites": [["Zr", "4e", 0.2239, 0.0422, 0.2903], ["O", "4e", 0.0503, 0.7427, 0.5222], ["O", "4e", 0.4313, 0.1674, 0.6551]], "relaxed_in": "r²SCAN", "starting_structure": "a measured one from the Crystallography Open Database"}, "ground_state": {"method": "r²SCAN", "program": "our DFT code", "energy_above_hull_meV_per_atom": 0, "magnetic_order": "none"}, "notes_on_the_results": {"notes": ["Aligned by the mean electrostatic potential, HSE06's valence-band top lies 0.70 eV below r²SCAN's, and its conduction-band bottom 0.36 eV above r²SCAN's, whose gap is 4.15 eV with the supercell's settings. Unless it is said below, a deep level stays put while those edges move, so its depth changes by that edge's shift.", "With r²SCAN, VASP also relaxed the states that are stable or nearly so in a larger supercell, of 144 atoms whose images lie 12.5 Å apart, and corrected them likewise. That changed their energies by +0.06 eV at +1, +0.11 eV at −1, +0.02 eV at −2, +0.02 eV at −2 with the hole trapped and +0.05 eV at −3. The results include those changes, while the structures, the relaxation that follows a capture and any other state's energy are the first cell's. Counting from the valence-band top, the first cell alone gave (+1/−1) unsettled at 0.99 eV; (−1/−3) at 1.53 eV.", "The level (0/−1) isn't settled: at a charge of 0, its hole might trap itself in so polar a crystal, and no distortion that would trap it was calculated. Whatever that state's energy, the charges +1 and −1 cross 1.01 eV above the valence-band top and 4.20 eV below the conduction-band bottom, so the acceptor level is at least that deep. The level (−1/−3) takes more than one electron at once, but there the charge −2 lies 0.03 eV higher with its hole self-trapped (and its self-interaction taken out), so near that a negative U isn't shown.", "At a charge of −3, it has 7 O at 2.19 to 2.47 Å, where Zr had 7 O at 2.05 to 2.27 Å. At a charge of −1, it has 7 O at 2.19 to 2.40 Å, where Zr had 7 O at 2.05 to 2.27 Å, and one O atom has moved 0.9 Å off its site, and two O have formed a bond of 1.50 Å. At a charge of +1, it has 6 O at 2.05 to 2.49 Å, where Zr had 7 O at 2.05 to 2.27 Å (of which 1 O is now 2.52 Å away), and lies 0.7 Å off the site, and one O atom has moved 1.4 Å off its site, and two O have formed a bond of 1.41 Å.", "The following capture's numbers are only for information, and aren't settled, since one of its two states is never stable. At a charge of −2 the defect can capture an electron from the conduction-band bottom, which frees 3.73 eV. The atoms then move, by 2.5 amu^½ Å in mass-weighted distance, and give 1.33 eV to phonons, so the emission peaks at 2.40 eV. Of that relaxation, 0.28 eV is the correction for the cell's size, mostly for the ions' polarisation beyond it. The motion and its forces are only those within the cell. By the forces that set off that motion, the phonons' mean energy is 59 meV, and so the Huang–Rhys factor is 22. That makes the band 0.66 eV wide at half its height in the cold, and 0.73 eV at 300 K. The two states' parabolas cross 1.1 eV up, which is the classical barrier to capture without light. Any error in HSE06's gap passes into these energies. This capture is at the level (−2/−3), 1.48 eV above the valence-band top and 3.73 eV below the conduction-band bottom. That isn't among the levels above, since the state at a charge of −2 misses being stable by 0.03 eV where it comes nearest. In that state the hole traps itself. 62% of its orbital is on one O, with 22% on another O nearby. The first O's 2 bonds to Zr, of 1.95 to 2.03 Å, lengthen by 0.11 Å, and its bond to Na, of 2.19 Å, lengthens by 0.12 Å. The O moves 0.24 Å relative to those neighbours.", "These further numbers aren't settled. A state at a charge of 0 isn't counted, since this method can't put a further, loosely held hole on the same footing as the trapped first one. If it is counted, then by r²SCAN's own states, at +1, 0, −1, −2 and −3, without the trapped one, (+1/0) lies 0.47 eV above the valence-band top, (0/−3) lies 1.52 eV above the valence-band top and the metastable (0/−1) lies 1.55 eV above the valence-band top.", "Whether a charge more positive than 0 is stable isn't known, since that turns on an energy that this method can't give.", "These numbers aren't settled, and are only for information. The charges that came out stable are +1, −1 and −3. With the Fermi level at the valence-band top, the formation energy came out at 3.90 eV at a charge of +1 and 5.84 eV or less at 0. A bound isn't a run's energy, but that of the next charge with a weakly bound carrier added. Counted from the valence-band top, the runs put the level (+1/−1) at 1.01 eV.", "With the Fermi level at the valence-band top, the formation energy is 7.45 eV at a charge of −2. By these runs that charge is never stable.", "O₂ is taken as no richer than at 1000 K and 1 bar, and all else is at 0 K. With the Fermi level less than 2.23 eV below the conduction-band bottom its energy is below zero, so it would form until it had pushed the Fermi level back.", "The size correction reaches 1.5 eV in the first supercell, so the energy at a charge of −3 is less sure. This Na has no valence electron left to give once the defect's charge is −3, so at −1 and +1 the further holes are on the host's atoms. Only the nearest neighbours are listed, so longer bonds may be left out. HSE06 often makes so wide a gap too narrow, by a few tenths of an eV or, in the widest, by over 2 eV, so levels may lie further from one edge or both than is given, and one just inside the true gap may be missed. The edges' error also passes into the formation energies of charged states, and of those with a shallow or localised carrier.", "The functionals HSE06 and DD-RSH-CAM agree that this defect can turn positive (a donor level) or negative (an acceptor level), but not on its charges: in HSE06 it is stable at a charge of +1, 0, −1 and −3; in DD-RSH-CAM at +1, 0 and −3. A level counts here however deep it is, and needn't dope the crystal. Further charges may be stable in DD-RSH-CAM. The defect has no settled list of charges in r²SCAN. Of the levels that can be compared, (+1/0) differs most: HSE06 and DD-RSH-CAM put it 13% and 22% of the way up their gaps, and differ by 9% of the gap. Levels that aren't settled in r²SCAN are left out of this comparison, and the functionals may differ more on those. These results aren't independent: each hybrid starts from r²SCAN's structures and spins and tries no other charge, and r²SCAN takes HSE06's band edges.", "Across a series of dopants on Zr's site in this crystal, r²SCAN, HSE06 and DD-RSH-CAM mostly agree on the trend of the levels that all three give as values. Among 13 dopants, 30 pairs of those levels have the same charges and lie at least 5% of the gap apart in some functional, and all three put 29 of these pairs in the same order. That leaves out any level that one of them doesn't settle, on which they may agree less. On whether a dopant can turn positive, negative, both or neither anywhere in the gap, they agree for 10 of the 10 whose stable charges all three give."]}, "run_times": {"this_property": ["Our DFT code, r²SCAN single point (12 atoms, 72 k-points): 8 s on 4 vCPUs (AMD EPYC).", "Our DFT code, HSE06 single point with band energies (12 atoms, 40 k-points, bands at 5 k-points): 29 s on 16 vCPUs (AMD EPYC).", "Our DFT code, r²SCAN single point with band energies (12 atoms, 126 k-points, bands at 4 k-points): 7 s on 4 vCPUs (AMD EPYC).", "Our DFT code, r²SCAN DFPT Γ-point phonons, permittivity and Born charges with their ground state (12 atoms, 72 k-points, further k-points of its own for the field's response): 28 s on 16 vCPUs (Intel Xeon).", "pydefect, finite-size charge corrections, 70 runs: 2 to 4 s each on 4 vCPUs, summing to 2.8 min.", "Its runs, timed or not, include those on the perfect crystal, and any on an element, but not those behind its hull of competing phases."]}}